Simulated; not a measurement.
{"formula": "ZrF4", "space_group": "P4_2/m", "property": "spin–orbit splittings at the band edges", "method": {"name": "r²SCAN with spin–orbit coupling", "program": "dft", "known_error": "In our tests on 11 semiconductors with no atom heavier than tellurium, r²SCAN's split-off energies were typically 5% under the measured ones (in Carrier and Wei, arXiv:cond-mat/0403409), while its gaps are usually too narrow, and its spin splittings have had only one test against measurement (Sakano et al., arXiv:1205.3005)."}, "notes": ["The bands, and so the gap, were made self-consistent with spin–orbit coupling, with no atom moved.", "The crystal has an inversion, which with time reversal keeps every level twofold, so no band's spins are split.", "The remaining notes are on the crystal's structure and ground state.", "The gap of a halide in r²SCAN is typically 25 to 35% too narrow, by our tests."], "structure": {"cell": {"a": 7.917, "c": 7.73}, "sites": [["Zr", "8k", 0.1804, 0.3173, 0.2301], ["F", "4i", 0, 0.5, 0.2982], ["F", "4j", 0.1646, 0.4617, 0], ["F", "4j", 0.2082, 0.1715, 0], ["F", "4j", 0.3188, 0.8046, 0], ["F", "8k", 0.0597, 0.7886, 0.1928], ["F", "8k", 0.2968, 0.5638, 0.2871]], "relaxed_in": "r²SCAN", "starting_structure": "a measured one from the Crystallography Open Database"}, "values": {"r²SCAN_gap_without_the_coupling_eV": 5.83, "r²SCAN_gap_with_the_coupling_eV": 5.82, "valence_top_at": "M", "conduction_bottom_at": "M", "valence_spin_splitting_meV": 0, "valence_spin_splitting_coefficient_α_eV_Å": 0, "conduction_spin_splitting_meV": 0, "conduction_spin_splitting_coefficient_α_eV_Å": 0}, "ground_state": {"method": "r²SCAN", "program": "dft", "energy_above_hull_meV_per_atom": 0, "magnetic_order": "none"}, "notes_on_the_results": {"notes": ["Without the coupling, neither edge is a threefold level that lies clear of the other bands, so no split-off energy is given."]}, "run_times": {"this_property": ["r²SCAN+SOC single point with band energies (40 atoms, 3×3×3 k-mesh, with a search for the band edges over many further k-points): 28 s on 16 vCPUs (AMD EPYC)."]}}